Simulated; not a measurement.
{"formula": "SrCa2O3", "space_group": "P-3m1", "property": "point defect", "of": {"defect": "F on O's site", "site": ["O", "1b", 0, 0, 0.5]}, "method": {"name": "r²SCAN supercell at one k-point, searched from several starting structures in PBEsol, corrected for its size, and set against HSE06's band edges", "program": "VASP 6.6.1, with our DFT code for the band edges and the permittivity, and pydefect 0.10.1 for the correction"}, "notes": ["The remaining notes are on the crystal's structure and ground state.", "The gap in r²SCAN is typically 20 to 30% too narrow, by our tests."], "caution": "Some of these results are doubtful; see the notes after them.", "structure": {"cell": {"a": 3.474, "c": 8.536}, "sites": [["Sr", "1a", 0, 0, 0], ["Ca", "2d", "1/3", "2/3", 0.3401], ["O", "1b", 0, 0, 0.5], ["O", "2d", "1/3", "2/3", 0.8198]], "relaxed_in": "r²SCAN", "starting_structure": "a calculated one from the Open Quantum Materials Database"}, "values": {"host_band_gap_eV": 5.0, "stable_charges": [1, 0], "transition_levels": [{"charges": "+1/0", "above_valence_band_eV": 4.97, "below_conduction_band_eV": 0.03, "kind": "shallow donor"}], "formation_energy_with_fermi_level_at_valence_band_top_eV": {"+1": -3.42, "0": 1.55}, "formation_energy_with_fermi_level_in_mid_gap_eV": -0.92, "growth_for_these_energies": {"favours_the_defect": "most", "chemical_potentials_from_elements_at_0_K_eV": {"F": -6.36, "O": -5.95}, "in_equilibrium_with": ["the phases into which the crystal would decompose, in its place", "elemental Sr", "solid SrO from the Materials Project", "solid SrF₂ from the Materials Project"]}}, "ground_state": {"method": "r²SCAN", "program": "our DFT code", "energy_above_hull_meV_per_atom": 25, "magnetic_order": "none"}, "notes_on_the_results": {"notes": ["Charges from +1 to −1 were calculated, in a supercell of 54 atoms whose images lie 10.4 Å apart. There, at one mean-value k-point, away from Γ, VASP relaxed ten defect structures with PBEsol, and then, with r²SCAN, the best at each charge that the defect held. A relaxation stops, often at its first step in the second functional, once it is predicted to gain under 4 meV more in the first or 8 meV in the second, and that gain is counted. One that runs out of steps may have up to 50 meV left. The size correction (after Kumagai and Oba) uses a static permittivity of 15.2 to 15.3 by axis. Of two sites it is on the one that is lowest at a charge of +1, by 0.02 eV in PBEsol. Its other charges were started only there, and on another site its levels may differ.", "Aligned by the mean electrostatic potential, HSE06's valence-band top lies 0.73 eV below r²SCAN's, and its conduction-band bottom 0.35 eV above r²SCAN's, whose gap is 3.92 eV with the supercell's settings. Unless it is said below, a deep level stays put while those edges move, so its depth changes by that edge's shift.", "The level (+1/0) is shallow: no deeper state of its electron was found by a search that began in PBEsol, and a hydrogen-like model with a calculated band mass of 0.55 free-electron masses binds it by roughly 0.032 eV.", "At a charge of +1, it has 6 Ca at 2.53 Å, where O had 6 Ca at 2.43 Å.", "These energies put the crystal 25 meV per atom above its competing phases of other formulas, which is within the functional's error, so it is taken as level with them, which narrows the chemical potentials' range or fixes them.", "At a charge of −1 the extra electrons spread widely from each of the search's usual starting structures that settled in PBEsol, whose conduction band lies too low. So three distorted starting structures were relaxed again at a k-point where that band lies 0.55 eV higher. None gave a settled structure with those electrons localised in the gap. A DX centre isn't ruled out.", "F₂ and O₂ are taken as no richer than at 1000 K and 1 bar, and all else is at 0 K. With the Fermi level less than 3.42 eV above the valence-band top its energy is below zero, so it would form until it had pushed the Fermi level back.", "Only the nearest neighbours are listed, so longer bonds may be left out. HSE06 often makes so wide a gap too narrow, by a few tenths of an eV or, in the widest, by over 2 eV, so levels may lie further from one edge or both than is given, and one just inside the true gap may be missed. The edges' error also passes into the formation energies of charged states, and of those with a shallow or localised carrier."], "on_the_method": {"known_error": "Twenty donors' levels were 0.15 eV from measured ones on average, but the seven deeper than 0.1 eV were 0.4 off and the worst 1.4; formation energies were 0.5 eV off for Schottky and Frenkel pairs, nearly all in halides, and a like calculation of neutral oxygen vacancies was 0.8 eV off."}}, "run_times": {"this_property": ["Our DFT code, r²SCAN single point (6 atoms, 144 k-points): 4 s on 4 vCPUs (AMD EPYC).", "Our DFT code, HSE06 single point with band energies (6 atoms, 81 k-points, bands at 1 k-point): 15 s on 16 vCPUs (AMD EPYC).", "Our DFT code, r²SCAN single point with band energies (6 atoms, 243 k-points, bands at 4 k-points): 5 s on 4 vCPUs (AMD EPYC).", "Our DFT code, r²SCAN DFPT Γ-point phonons, permittivity and Born charges with their ground state (6 atoms, 144 k-points, further k-points of its own for the field's response): 31 s on 4 vCPUs (AMD EPYC).", "pydefect, finite-size charge corrections, 9 runs: 2 s each on 4 vCPUs (AMD EPYC), summing to 18 s.", "Its runs, timed or not, include those on the perfect crystal, and any on an element, but not those behind its hull of competing phases."]}}